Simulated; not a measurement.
{"formula": "ZrRhSn", "space_group": "P-62c", "property": "phonon spectrum", "method": {"name": "harmonic phonons by finite displacements in r²SCAN", "program": "The DFT code for the forces and phonopy 4.13 for the interpolation, with our own scripts for the force constants and sums", "known_error": "In our tests on crystals that r²SCAN makes metals without moments, the entropy at 298 K was typically 2% from the measured one and at worst 13% too low (13 crystals), the highest optical frequency at Γ, without any longitudinal shift, typically 4% and at worst 14% (14), and the zone's boundary wasn't tested."}, "notes": ["The force constants are from frozen waves at 4 distinct wavevectors, on a superlattice that is at least 14 Å across.", "The electrons are smeared by 0.15 eV, which weakens any anomaly that comes from the Fermi surface.", "The sums over the modes are given whether or not the crystal survives to each temperature, and leave out anharmonicity, thermal expansion and the electrons' part.", "The k-points can move a metal's low modes far: in our tests a denser mesh raised one by half in one metal, and made a large imaginary one real in another.", "An instability that the Fermi surface causes between the calculated wavevectors could be missed, as could a weak one to a uniform strain.", "The Debye temperature is that of a Debye spectrum with the same mean frequency, and can lie far from the usual one, which rests on the sound waves.", "The dispersion's lines are in the reciprocal axes of the conventional cell, and run from Γ up to the wave that doubles the primitive cell. A point with * is interpolated, which is least sure for the lowest branches, and can make a real mode imaginary.", "The values leave out spin–orbit coupling."], "values": {"has_imaginary_modes": false, "highest_frequency_cm-1": 247, "optical_frequencies_at_gamma_cm-1": [81, 82, 82, 84, 90, 90, 95, 99, 99, 104, 106, 116, 116, 117, 117, 118, 121, 123, 123, 127, 127, 140, 144, 144, 148, 154, 154, 158, 160, 160, 164, 165, 167, 167, 180, 180, 180, 180, 196, 196, 196, 202, 202, 205, 207, 207, 210, 215, 215, 216, 247], "frequencies_at_zone_boundary_cm-1": {"L": [53, 53, 66, 66, 77, 77, 83, 83, 89, 89, 99, 99, 106, 106, 110, 110, 115, 115, 123, 123, 131, 131, 135, 135, 138, 138, 146, 146, 157, 157, 158, 158, 163, 163, 170, 170, 175, 175, 182, 182, 187, 187, 193, 193, 196, 196, 201, 201, 207, 207, 213, 213, 231, 231], "M": [61, 64, 65, 66, 72, 75, 77, 81, 85, 98, 102, 103, 107, 110, 110, 110, 114, 114, 120, 123, 127, 131, 131, 131, 136, 137, 140, 141, 150, 153, 156, 156, 161, 162, 163, 171, 172, 178, 179, 182, 185, 186, 191, 196, 199, 201, 202, 209, 210, 213, 215, 216, 219, 239], "A": [64, 64, 64, 64, 87, 87, 87, 87, 89, 89, 93, 93, 104, 104, 106, 106, 106, 106, 121, 121, 128, 128, 128, 128, 133, 133, 154, 154, 154, 154, 166, 166, 166, 166, 167, 167, 180, 180, 189, 189, 189, 189, 195, 195, 195, 195, 200, 200, 208, 208, 208, 208, 237, 237]}, "dispersion_cm-1": {"(ζ, 0, 0)": {"ζ = 0": [0, 0, 0, 81, 82, 82, 84, 90, 90, 95, 99, 99, 104, 106, 116, 116, 117, 117, 118, 121, 123, 123, 127, 127, 140, 144, 144, 148, 154, 154, 158, 160, 160, 164, 165, 167, 167, 180, 180, 180, 180, 196, 196, 196, 202, 202, 205, 207, 207, 210, 215, 215, 216, 247], "ζ = 1/4*": [35, 38, 64, 70, 78, 81, 83, 86, 90, 90, 95, 99, 103, 108, 112, 112, 115, 117, 120, 122, 124, 129, 129, 133, 136, 139, 141, 146, 149, 154, 157, 160, 162, 164, 166, 168, 174, 177, 179, 180, 181, 189, 194, 196, 201, 201, 205, 208, 209, 212, 213, 216, 217, 243], "ζ = 1/2": [61, 64, 65, 66, 72, 75, 77, 81, 85, 98, 102, 103, 107, 110, 110, 110, 114, 114, 120, 123, 127, 131, 131, 131, 136, 137, 140, 141, 150, 153, 156, 156, 161, 162, 163, 171, 172, 178, 179, 182, 185, 186, 191, 196, 199, 201, 202, 209, 210, 213, 215, 216, 219, 239]}, "(ζ, ζ, 0)": {"ζ = 0": [0, 0, 0, 81, 82, 82, 84, 90, 90, 95, 99, 99, 104, 106, 116, 116, 117, 117, 118, 121, 123, 123, 127, 127, 140, 144, 144, 148, 154, 154, 158, 160, 160, 164, 165, 167, 167, 180, 180, 180, 180, 196, 196, 196, 202, 202, 205, 207, 207, 210, 215, 215, 216, 247], "ζ = 1/3*": [61, 64, 70, 70, 76, 76, 77, 79, 79, 99, 100, 104, 104, 107, 111, 111, 112, 112, 124, 126, 126, 133, 133, 134, 134, 137, 140, 140, 144, 157, 157, 157, 159, 159, 167, 167, 173, 174, 183, 184, 184, 184, 189, 189, 203, 206, 206, 210, 210, 211, 216, 216, 216, 238], "ζ = 1/2": [61, 64, 65, 66, 72, 75, 77, 81, 85, 98, 102, 103, 107, 110, 110, 110, 114, 114, 120, 123, 127, 131, 131, 131, 136, 137, 140, 141, 150, 153, 156, 156, 161, 162, 163, 171, 172, 178, 179, 182, 185, 186, 191, 196, 199, 201, 202, 209, 210, 213, 215, 216, 219, 239]}, "(0, 0, ζ)": {"ζ = 0": [0, 0, 0, 81, 82, 82, 84, 90, 90, 95, 99, 99, 104, 106, 116, 116, 117, 117, 118, 121, 123, 123, 127, 127, 140, 144, 144, 148, 154, 154, 158, 160, 160, 164, 165, 167, 167, 180, 180, 180, 180, 196, 196, 196, 202, 202, 205, 207, 207, 210, 215, 215, 216, 247], "ζ = 1/4*": [34, 34, 50, 81, 81, 85, 88, 88, 91, 95, 95, 97, 103, 103, 105, 105, 116, 116, 119, 121, 127, 127, 134, 135, 135, 138, 138, 148, 159, 159, 159, 162, 162, 165, 167, 167, 167, 183, 183, 186, 186, 194, 194, 195, 200, 200, 202, 202, 206, 206, 212, 212, 226, 244], "ζ = 1/2": [64, 64, 64, 64, 87, 87, 87, 87, 89, 89, 93, 93, 104, 104, 106, 106, 106, 106, 121, 121, 128, 128, 128, 128, 133, 133, 154, 154, 154, 154, 166, 166, 166, 166, 167, 167, 180, 180, 189, 189, 189, 189, 195, 195, 195, 195, 200, 200, 208, 208, 208, 208, 237, 237]}}, "density_of_states": {"bin_width_cm-1": 20, "percent_of_modes": [0, 1, 3, 7, 10, 13, 15, 9, 13, 15, 12, 3, 0]}, "mean_frequency_cm-1": 144, "mean_frequency_by_element_cm-1": {"Zr": 144, "Rh": 144, "Sn": 145}, "debye_temperature_of_the_mean_frequency_K": 277, "widest_gap_cm-1": 0, "zero_point_energy_meV_per_atom": 26.9, "vibrational_free_energy_meV_per_atom": {"50 K": 26, "100 K": 22, "200 K": 1, "298 K": -31, "600 K": -174, "1000 K": -423}, "vibrational_entropy_J_per_K_mol_atoms": {"50 K": 3.7, "100 K": 12.7, "200 K": 26.9, "298 K": 36.2, "600 K": 53.2, "1000 K": 65.9}, "isochoric_heat_capacity_J_per_K_mol_atoms": {"50 K": 8.2, "100 K": 17.5, "200 K": 22.6, "298 K": 23.9, "600 K": 24.7, "1000 K": 24.8}, "isochoric_specific_heat_at_298_K_J_per_g_K": 0.229, "mean_on_site_force_constant_N_per_m": {"Zr": 121, "Rh": 141, "Sn": 166}, "rms_displacement_along_one_axis_at_298_K_Å": {"Zr": 0.078, "Rh": 0.076, "Sn": 0.073}, "rms_displacement_along_one_axis_at_0_K_Å": {"Zr": 0.038, "Rh": 0.036, "Sn": 0.034}, "rms_displacement_by_axis_at_298_K_Å": {"Zr": {"c": 0.075, "perpendicular to c": 0.079}, "Rh": {"c": 0.086, "perpendicular to c": 0.071}, "Sn": {"c": 0.077, "perpendicular to c": 0.071}}}, "structure": {"cell": {"a": 7.352, "c": 7.299}, "sites": [["Zr", "6h", 0.0162, 0.4056, 0.25], ["Rh", "2b", 0, 0, 0.25], ["Rh", "4f", "1/3", "2/3", 0.5355], ["Sn", "6g", 0.7306, 0, 0]], "relaxed_in": "r²SCAN", "starting_structure": "a calculated one from the Materials Project"}, "ground_state": {"method": "r²SCAN", "program": "dft", "energy_above_hull_meV_per_atom": 0, "magnetic_order": "none"}, "notes_on_the_results": {"notes": ["The zone's boundary is listed only where a wave doubles the cell. The softest mode there has 51% of its kinetic energy on Sn, 27% on Rh and 22% on Zr.", "The spectrum has no gap wider than 6 cm⁻¹."]}, "run_times": {"this_property": ["r²SCAN single point, 48 runs: from 34 s (18 atoms, 384 k-points) to 7.5 min (36 atoms, 192 k-points) on 16 vCPUs, summing to 3.6 h.", "phonopy, phonon spectrum and thermal properties from given force constants (18 atoms): 2 s on 4 vCPUs (Intel Xeon).", "phonopy, phonon density of states from given force constants (18 atoms): 2 s on 4 vCPUs (Intel Xeon).", "phonopy, phonon dispersion from given force constants (18 atoms): 1 s on 4 vCPUs (Intel Xeon).", "Together these used 57 vCPU-hours."]}}